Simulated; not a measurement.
{"fragment": "OOH", "formula": "HO2", "covered_by": "Me-amd*, 4 in the cell, or 2.5 a nm²", "abbreviations": {"Me-amd": "N,N'-dimethylacetamidinate, C4H9N2"}, "face": "Ir(111)", "about": "Part of a network of reactions for the thermal atomic layer deposition of Ir on itself. The slab was cut from the crystal at rev-vdW-DF2's lattice (a = 3.859 Å), and is 11.1 Å thick, with its lowest 67% of atoms held. In rev-vdW-DF2's tests of this slab with Cl, CO and an adatom, a finer k-mesh than the energies' moved an energy of adsorption by up to 0.02 eV (1.0%), a wider cell (where the site was the same) by 0.05 eV (2.3%), and more held layers by 0.06 eV (2.9%), where the percentages are of those energies' mean size.", "method": "Plane-wave PAW DFT in our DFT code. rev-vdW-DF2 made the structures and vibrations, from starts that learned potentials proposed, and r²SCAN+rVV10, optB88-vdW and RPBE are single points on those structures. optB88-vdW is close kin to rev-vdW-DF2, so their agreement shows little. RPBE has no dispersion, so it binds large fragments too weakly, to the slab and to each other. A star marks what is adsorbed. Energies are electronic, with no zero-point energy unless they say so. PET-MAD ran with D3 dispersion. The slab is Ir150, with its lowest 100 atoms held, in a cell of 1.61 nm² by 30 Å, with a dipole correction. Its k-mesh is 2×2 shifted for structures and 3×3 shifted for energies, which are extrapolated from a Gaussian smearing of 0.2 eV. Each energy had a search for lower electronic states. rev-vdW-DF2's also tested for a magnet, and the other methods have spin only where it found one. In a bond or a structure the slab's atoms are marked (s) and the layer's (l), and z is from the slab's highest atom under the layer alone. Atoms count as bonded within 1.22 times the sum of their covalent radii plus 0.1 Å, and hollows of different stacking aren't told apart. Wavenumbers are with the slab held still, so by the reduced mass the stretch of a bond to one of its atoms is too low, by up to about half where that atom is much the lighter. The layer is held still too, so the stretch of a heavy atom's bond to one of its light atoms can be several times too low. The layer's copies are spectators, and whatever the equation names is added to them. Every structure has that same count, which stay whole on the slab but are arranged anew, and its energy is taken against the layer alone, as its own search arranged it, which needn't be the lowest way. What is added can squeeze the spectators into the rest of a small cell, which can cost more than on a wide face at this coverage. Only a metal atom that is added, bare or in a complex, may bond to spectators, and not if one of its ligands is their like. Any other bond to one counts as another species, and so as another step. Whether such a layer would form, or last at a process's temperature, isn't tested here.", "the_layer_alone_in_rev-vdW-DF2": {"copies_by_their_bonds": {"N to 1 Ir (×2)": 4}}, "known_errors": ["Against 9 binding energies of H, O and small molecules on Ru, Rh and Ir, derived from measurements, the mean absolute error was 0.33 eV (29% of the mean size) in rev-vdW-DF2, 0.49 (43%) in r²SCAN+rVV10, 0.33 (29%) in optB88-vdW and 0.29 (25%) in RPBE. In rev-vdW-DF2, all of them were too strong. RPBE's error is mostly that of NH₃ and two alkanes, which it binds too weakly or not at all. In rev-vdW-DF2, 7 differences between them of over 0.2 eV (0.61 on average) were 25% off, and 100% had the right sign. So rev-vdW-DF2 missed our pass mark (0.2 eV and 25%, with differences under 50% off and 85% right in sign). Trends between faces are barely tested. No measured case had a halogen, a precursor or a large ligand, or was on Mo or a compound.", "That check is of clean faces. Among spectators only two values were checked, water's binding among O on Ru and CO's barrier to burning among O on Rh (with 0.44 of a layer, against the measured 0.5), and the mean absolute error was 0.18 eV (20% of the mean size) in rev-vdW-DF2, 0.33 (37%) in r²SCAN+rVV10, 0.18 (21%) in optB88-vdW and 0.27 (30%) in RPBE. These are too few for a pass.", "A lower arrangement may exist. A fragment that is no step's reactant has seldom had such a start.", "Of 161 random states and tops on covered faces, a search twice as long from another seed found one lower by over 0.1 eV for 29 (18%), by 1.12 eV at most, and only a higher one for 25. It found one for 1 of the 2 that had none.", "In 14 random cases with no spin in the narrower cells, VASP's r²SCAN+rVV10 gave the saddles' heights over their two ends within 0.008 eV of this program's on average (1.0% of their mean size), and 0.04 eV at worst."], "search": "The learned potential PET-MAD relaxed 73 starts, and then 32 changes to the lowest. Some were set aside, as it broke up (31 starts). Another learned potential relaxed the lowest again. DFT relaxed 4 of the proposed structures.", "reaction": "2 H2O(g) → OOH* + 1.5 H2(g)", "its_energy_eV": {"covered": {"rev-vdW-DF2": 2.93, "r²SCAN+rVV10": 3.06, "optB88-vdW": 2.8, "RPBE": 3.6, "range": "0.80 eV, 26% of their mean size (0.26 eV without RPBE)", "signs": "agree"}}, "in_rev-vdW-DF2": {"bonded": "O to 1 Ir", "bonds_to_the_slab_Å": {"O1–Ir(s)": [1.99]}, "own_bonds_Å": {"O1–O2": 1.47, "O2–H3": 1.0}, "bader_charge_e": -0.53, "bader_charges_e": {"O1": -0.44, "O2": -0.59, "H3": 0.5}, "work_function_eV": {"the_layer_alone": 3.1, "with_it": 3.27}, "wavenumbers_cm-1": "80 130 188 240 291 456 695 1292 3073", "to_the_nearest_spectators_Å": ["O1–H(l) 2.66", "O1–C(l) 2.66", "H3–N(l) 2.86"], "structure_Å": "O1 0.00 0.00 1.97; O2 1.19 0.51 2.66; H3 1.50 1.21 2.01; Ir(s) 0.14 -0.16 -0.01; H(l) -2.46 0.95 2.26; C(l) 0.17 -2.56 2.67; N(l) 4.14 2.33 2.05"}, "notes": ["So that value says nothing of the layer's effect, and isn't given."], "doubts": ["Some of these results are doubtful; see the notes after them."], "notes_on_the_results": {"doubts": ["In rev-vdW-DF2 2 of 4 starts of OOH* didn't stay as they were. The lowest of those became OH* + O*, 2.12 eV below the given state, which may be short-lived."]}, "run_times": ["a search for a fragment's layers with the learned potential PET-MAD (270 atoms): 10,262 s on 16 vCPUs (AMD EPYC).", "anneals by molecular dynamics, and relaxations with a learned potential, and not DFT (210 atoms): 48 s on one shared H100.", "relaxations with a learned potential, and not DFT, 2 runs (210 to 213 atoms): 1 to 3 s each on one shared H100.", "rev-vdW-DF2 relaxation of a slab in our DFT code, 8 runs (210 to 213 atoms): 426 to 1,833 s each on 16 vCPUs (AMD EPYC, Intel Xeon).", "rev-vdW-DF2 single point on a slab in our DFT code, with a search for lower electronic states, 2 runs (210 to 213 atoms): 1,086 to 1,396 s each on 32 vCPUs (Intel Xeon).", "a search for a fragment's poses with the learned potential PET-MAD (153 atoms): 370 s on 16 vCPUs (AMD EPYC).", "a search for a fragment's poses among spectators with the learned potential PET-MAD (213 atoms): 1,569 s on 16 vCPUs (Intel Xeon).", "r²SCAN+rVV10 single point on a slab in our DFT code, with a search for lower electronic states, 2 runs (210 to 213 atoms): 374 to 612 s each on 32 vCPUs (AMD EPYC, Intel Xeon).", "optB88-vdW single point on a slab in our DFT code, with a search for lower electronic states, 2 runs (210 to 213 atoms): 194 to 366 s each on 32 vCPUs (Intel Xeon).", "RPBE single point on a slab in our DFT code, with a search for lower electronic states, 2 runs (210 to 213 atoms): 207 to 217 s each on 32 vCPUs (Intel Xeon).", "rev-vdW-DF2 single point on a slab in our DFT code, with a search for lower electronic states (210 atoms): 254 s on 16 vCPUs (Intel Xeon).", "rev-vdW-DF2 force constants of an adsorbate by finite differences in our DFT code (213 atoms): 943 s on 16 vCPUs (AMD EPYC)."]}